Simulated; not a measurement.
{"series": "Responses to fields and strains: Hf0.5Zr0.5O2 with 2n Dy on cation sites and n anion vacancies, in a cell of 32 formula units, stress-free", "what_changes": "the number n", "about": "These values are gathered from the members' own records, and the series may have further members that aren't given here. A pair of members is compared in the methods that have both. The methods disagree on it if two put it in opposite orders, each by more than any stated margin, and it's otherwise too close to tell if one is within that margin. Signs are counted likewise. A percentage is null where the mean size is within the margin. Agreement between methods doesn't show that they're right.", "quantities": [{"quantity": "the polar phase's mean static permittivity", "methods_and_checks": ["DFT, for one domain at 0 K, from structures that the learned potential PET-MAD proposed. Each functional has its own relaxations. Against measurements, the static permittivity of stress-free cells in r²SCAN+rVV10 had errors of −31 to +145% (8 values) in HfO2 and its alloys and −11 to +27% (6 values) in ZrO2 and its alloys."], "members": [{"member": "n = 0 (Hf16Zr16O64)", "r²SCAN+rVV10": 22.9, "r²SCAN": 23.6, "PBEsol": 24.2, "LDA": 22.7, "HSE06": 22.7}, {"member": "n = 1 (Hf15Zr15Dy2O63)", "r²SCAN+rVV10": 22.9, "r²SCAN": 23.7, "PBEsol": 24.2, "LDA": 22.9, "HSE06": 22.8}, {"member": "n = 2 (Hf14Zr14Dy4O62)", "r²SCAN+rVV10": 24.1, "r²SCAN": 24.7, "PBEsol": 25.8, "LDA": 24.8, "HSE06": 24.1}, {"member": "n = 3 (Hf13Zr13Dy6O61)", "note": "In every method the polar cell lies 31 to 34% of the way from the pure phase to the antipolar phase, so its piezoelectric constants can be far from an undistorted one's. Of two searches for the stress-free polar phase, before any neutral vacancy was added, the less distorted cell was kept, which lay 32% of the way to another phase or variant. The other, at 38%, was 21 meV per formula unit lower in r²SCAN+rVV10.", "r²SCAN+rVV10": 26.6, "r²SCAN": 25.4, "PBEsol": 28.0, "LDA": 32.5, "HSE06": 24.3}], "agreement": {"margin": 0.2, "all methods": {"on_each_member's_sign": {"agree": 4, "disagree": 0}, "on_each_pair's_order": {"agree": 4, "disagree": 0, "too_close_to_tell": 2}}, "r²SCAN against r²SCAN+rVV10": {"on_each_member's_sign": {"agree": 4, "disagree": 0}, "on_each_pair's_order": {"agree": 5, "disagree": 0, "too_close_to_tell": 1}, "mean_difference": 0.225, "mean_absolute_difference_as_percent_of_the_mean_size": 3.4, "mean_absolute_difference_in_changes_between_members_as_percent_of_their_mean_size": 49.6}, "PBEsol against r²SCAN+rVV10": {"on_each_member's_sign": {"agree": 4, "disagree": 0}, "on_each_pair's_order": {"agree": 5, "disagree": 0, "too_close_to_tell": 1}, "mean_difference": 1.42, "mean_absolute_difference_as_percent_of_the_mean_size": 5.9, "mean_absolute_difference_in_changes_between_members_as_percent_of_their_mean_size": 10.6}, "LDA against r²SCAN+rVV10": {"on_each_member's_sign": {"agree": 4, "disagree": 0}, "on_each_pair's_order": {"agree": 5, "disagree": 0, "too_close_to_tell": 1}, "mean_difference": 1.6, "mean_absolute_difference_as_percent_of_the_mean_size": 7.0, "mean_absolute_difference_in_changes_between_members_as_percent_of_their_mean_size": 154.5}, "HSE06 against r²SCAN+rVV10": {"on_each_member's_sign": {"agree": 4, "disagree": 0}, "on_each_pair's_order": {"agree": 4, "disagree": 0, "too_close_to_tell": 2}, "mean_difference": -0.65, "mean_absolute_difference_as_percent_of_the_mean_size": 2.7, "mean_absolute_difference_in_changes_between_members_as_percent_of_their_mean_size": 56.9}}}, {"quantity": "the polar phase's e33, in C/m²", "methods_and_checks": ["DFT, for one domain at 0 K, from structures that the learned potential PET-MAD proposed. Each functional has its own relaxations. Signs are for an axis along the polarisation, as counted from the fluorite structure. This quantity wasn't checked against measurements in HfO2 or ZrO2."], "members": [{"member": "n = 0 (Hf16Zr16O64)", "r²SCAN+rVV10": -1.52, "r²SCAN": -1.37, "PBEsol": -1.44, "LDA": -1.61, "HSE06": -1.35}, {"member": "n = 1 (Hf15Zr15Dy2O63)", "r²SCAN+rVV10": -1.46, "r²SCAN": -1.28, "PBEsol": -1.35, "LDA": -1.54, "HSE06": -1.22}, {"member": "n = 2 (Hf14Zr14Dy4O62)", "r²SCAN": -0.59, "PBEsol": -0.65, "LDA": -0.83, "HSE06": -0.5}, {"member": "n = 3 (Hf13Zr13Dy6O61)", "note": "In every method the polar cell lies 31 to 34% of the way from the pure phase to the antipolar phase, so its piezoelectric constants can be far from an undistorted one's. Of two searches for the stress-free polar phase, before any neutral vacancy was added, the less distorted cell was kept, which lay 32% of the way to another phase or variant. The other, at 38%, was 21 meV per formula unit lower in r²SCAN+rVV10.", "r²SCAN": -0.31, "PBEsol": -0.31, "LDA": 0.12, "HSE06": -0.26}]}, {"quantity": "the polar phase's d33 with its plane clamped, in pm/V", "methods_and_checks": ["DFT, for one domain at 0 K, from structures that the learned potential PET-MAD proposed. Each functional has its own relaxations. Signs are for an axis along the polarisation, as counted from the fluorite structure. This quantity wasn't checked against measurements in HfO2 or ZrO2."], "members": [{"member": "n = 0 (Hf16Zr16O64)", "r²SCAN+rVV10": -3.88, "r²SCAN": -3.48, "PBEsol": -3.82, "LDA": -4.16, "HSE06": -3.32}, {"member": "n = 1 (Hf15Zr15Dy2O63)", "r²SCAN+rVV10": -3.93, "r²SCAN": -3.4, "PBEsol": -3.74, "LDA": -4.14, "HSE06": -3.15}, {"member": "n = 2 (Hf14Zr14Dy4O62)", "r²SCAN": -1.37, "PBEsol": -1.58, "LDA": -2.01, "HSE06": -1.09}, {"member": "n = 3 (Hf13Zr13Dy6O61)", "note": "In every method the polar cell lies 31 to 34% of the way from the pure phase to the antipolar phase, so its piezoelectric constants can be far from an undistorted one's. Of two searches for the stress-free polar phase, before any neutral vacancy was added, the less distorted cell was kept, which lay 32% of the way to another phase or variant. The other, at 38%, was 21 meV per formula unit lower in r²SCAN+rVV10. The polar phase's softest strain has a modulus of 38 GPa in r²SCAN+rVV10, 47 GPa in r²SCAN, 29 GPa in PBEsol, 49 GPa in LDA and 52 GPa in HSE06, so the constants d that involve it are uncertain.", "r²SCAN": -0.68, "PBEsol": -0.72, "LDA": 0.25, "HSE06": -0.57}]}, {"quantity": "the tetragonal phase's mean static permittivity", "methods_and_checks": ["DFT, for one domain at 0 K, from structures that the learned potential PET-MAD proposed. Each functional has its own relaxations. Against measurements, the static permittivity of stress-free cells in r²SCAN+rVV10 had errors of −31 to +145% (8 values) in HfO2 and its alloys and −11 to +27% (6 values) in ZrO2 and its alloys."], "members": [{"member": "n = 0 (Hf16Zr16O64)", "r²SCAN+rVV10": 60.2, "r²SCAN": 77.3, "PBEsol": 63.4, "LDA": 46.2, "HSE06": 62.9}, {"member": "n = 1 (Hf15Zr15Dy2O63)", "r²SCAN+rVV10": 46.9, "r²SCAN": 60.6, "PBEsol": 49.4, "LDA": 38.5, "HSE06": 51.2}, {"member": "n = 2 (Hf14Zr14Dy4O62)", "note": "In r²SCAN+rVV10 it's nearer to the cubic phase than to the tetragonal one. In every method the tetragonal cell has distorted with the cell's own period, and only 62% of the Hf and Zr that could have eight bonds keep them. That can halve its permittivity.", "r²SCAN+rVV10": 29.7, "r²SCAN": 34.1, "PBEsol": 31.8, "LDA": 28.1, "HSE06": 30.2}, {"member": "n = 3 (Hf13Zr13Dy6O61)", "note": "In r²SCAN+rVV10 it's nearer to the cubic phase than to the tetragonal one. In every method the tetragonal cell has distorted with the cell's own period, and only 49 to 62% of the Hf and Zr that could have eight bonds keep them. That can halve its permittivity.", "r²SCAN+rVV10": 29.3, "r²SCAN": 30.9, "PBEsol": 31.1, "LDA": 28.2, "HSE06": 28.9}], "agreement": {"margin": 0.5, "all methods": {"on_each_member's_sign": {"agree": 4, "disagree": 0}, "on_each_pair's_order": {"agree": 5, "disagree": 0, "too_close_to_tell": 1}}, "r²SCAN against r²SCAN+rVV10": {"on_each_member's_sign": {"agree": 4, "disagree": 0}, "on_each_pair's_order": {"agree": 5, "disagree": 0, "too_close_to_tell": 1}, "mean_difference": 9.2, "mean_absolute_difference_as_percent_of_the_mean_size": 22.2, "mean_absolute_difference_in_changes_between_members_as_percent_of_their_mean_size": 50.8}, "PBEsol against r²SCAN+rVV10": {"on_each_member's_sign": {"agree": 4, "disagree": 0}, "on_each_pair's_order": {"agree": 5, "disagree": 0, "too_close_to_tell": 1}, "mean_difference": 2.4, "mean_absolute_difference_as_percent_of_the_mean_size": 5.8, "mean_absolute_difference_in_changes_between_members_as_percent_of_their_mean_size": 4.2}, "LDA against r²SCAN+rVV10": {"on_each_member's_sign": {"agree": 4, "disagree": 0}, "on_each_pair's_order": {"agree": 5, "disagree": 0, "too_close_to_tell": 1}, "mean_difference": -6.27, "mean_absolute_difference_as_percent_of_the_mean_size": 15.1, "mean_absolute_difference_in_changes_between_members_as_percent_of_their_mean_size": 41.4}, "HSE06 against r²SCAN+rVV10": {"on_each_member's_sign": {"agree": 4, "disagree": 0}, "on_each_pair's_order": {"agree": 5, "disagree": 0, "too_close_to_tell": 1}, "mean_difference": 1.77, "mean_absolute_difference_as_percent_of_the_mean_size": 4.8, "mean_absolute_difference_in_changes_between_members_as_percent_of_their_mean_size": 14.8}}}, {"quantity": "the monoclinic phase's mean static permittivity", "methods_and_checks": ["DFT, for one domain at 0 K, from structures that the learned potential PET-MAD proposed. Each functional has its own relaxations. Against measurements, the static permittivity of stress-free cells in r²SCAN+rVV10 had errors of −31 to +145% (8 values) in HfO2 and its alloys and −11 to +27% (6 values) in ZrO2 and its alloys."], "members": [{"member": "n = 0 (Hf16Zr16O64)", "r²SCAN+rVV10": 18.5, "r²SCAN": 18.8, "PBEsol": 19.4, "LDA": 18.5, "HSE06": 18.1}, {"member": "n = 1 (Hf15Zr15Dy2O63)", "r²SCAN+rVV10": 18.1, "r²SCAN": 18.5, "PBEsol": 19.0, "LDA": 18.1, "HSE06": 17.9}, {"member": "n = 2 (Hf14Zr14Dy4O62)", "r²SCAN+rVV10": 18.2, "r²SCAN": 18.7, "PBEsol": 19.1, "LDA": 18.1, "HSE06": 18.0}, {"member": "n = 3 (Hf13Zr13Dy6O61)", "r²SCAN+rVV10": 17.7, "r²SCAN": 18.2, "PBEsol": 18.6, "LDA": 17.6, "HSE06": 17.5}], "agreement": {"margin": 0.2, "all methods": {"on_each_member's_sign": {"agree": 4, "disagree": 0}, "on_each_pair's_order": {"agree": 3, "disagree": 0, "too_close_to_tell": 3}}, "r²SCAN against r²SCAN+rVV10": {"on_each_member's_sign": {"agree": 4, "disagree": 0}, "on_each_pair's_order": {"agree": 4, "disagree": 0, "too_close_to_tell": 2}, "mean_difference": 0.425, "mean_absolute_difference_as_percent_of_the_mean_size": 2.3, "mean_absolute_difference_in_changes_between_members_as_percent_of_their_mean_size": 28.0}, "PBEsol against r²SCAN+rVV10": {"on_each_member's_sign": {"agree": 4, "disagree": 0}, "on_each_pair's_order": {"agree": 5, "disagree": 0, "too_close_to_tell": 1}, "mean_difference": 0.9, "mean_absolute_difference_as_percent_of_the_mean_size": 5.0, "mean_absolute_difference_in_changes_between_members_as_percent_of_their_mean_size": 0.0}, "LDA against r²SCAN+rVV10": {"on_each_member's_sign": {"agree": 4, "disagree": 0}, "on_each_pair's_order": {"agree": 5, "disagree": 0, "too_close_to_tell": 1}, "mean_difference": -0.05, "mean_absolute_difference_as_percent_of_the_mean_size": 0.3, "mean_absolute_difference_in_changes_between_members_as_percent_of_their_mean_size": 16.0}, "HSE06 against r²SCAN+rVV10": {"on_each_member's_sign": {"agree": 4, "disagree": 0}, "on_each_pair's_order": {"agree": 3, "disagree": 0, "too_close_to_tell": 3}, "mean_difference": -0.25, "mean_absolute_difference_as_percent_of_the_mean_size": 1.4, "mean_absolute_difference_in_changes_between_members_as_percent_of_their_mean_size": 24.0}}}]}